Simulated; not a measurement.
{"formula": "Ni2Pd4Cu3", "space_group": "C2/m", "property": "plasma frequency and Fermi velocity", "method": {"name": "r²SCAN", "program": "The DFT code and BoltzTraP2 26.3.1", "known_error": "In our tests on 28 metals, its plasma frequencies missed the measured ones by 13% in the median and were mostly too high, most of all in the magnets Fe and FeSn, at 1.7 and 2.6 times the measured."}, "notes": ["BoltzTraP2 interpolated the bands from 1352 irreducible k-points. The sums over the Fermi surface are at 300 K, without spin–orbit coupling. The plasma frequency is Drude's, unscreened. All electrons are taken to have one mean free path λ, which isn't calculated. Correlations that make electrons heavier are left out.", "These are the figures of the magnetic order that is given, and can change much with that order.", "The remaining notes are on the crystal's structure and ground state.", "r²SCAN can give a metal moments that are too large, or that the real one lacks, and can choose the wrong order."], "caution": "The crystal's structure or ground state is in some doubt; see the notes after the results.", "values": {"plasma_frequency_eV": 5.21, "rms_fermi_velocity_1e5_m_per_s": 4.65, "resistivity_times_mean_free_path_1e-16_ohm_m2": 10.4, "lowest_plasma_frequency_eV": 4.5, "highest_plasma_frequency_eV": 6.06, "resistivity_times_mean_free_path_along_best_axis_1e-16_ohm_m2": 6.74, "resistivity_times_mean_free_path_along_worst_axis_1e-16_ohm_m2": 15.4, "spin_polarisation_of_current_percent": 36}, "structure": {"cell": {"a": 13.073, "b": 2.684, "c": 8.652, "beta": 129.38}, "sites": [["Ni", "4i", 0.2913, 0, 0.9323], ["Pd", "4i", 0.0378, 0, 0.7377], ["Pd", "4i", 0.3309, 0, 0.6775], ["Cu", "2a", 0, 0, 0], ["Cu", "4i", 0.3669, 0, 0.4004]], "relaxed_in": "r²SCAN", "starting_structure": "a calculated one from the Alexandria database"}, "ground_state": {"method": "r²SCAN", "program": "dft", "energy_above_hull_meV_per_atom": 79, "magnetic_order": "ferromagnetic", "kind_of_order_is_decided_in_this_method": false}, "notes_on_the_results": {"notes": ["The plasma frequency is 6.06 eV along b, 4.93 at 4° from the normal to the ab plane and 4.50 at 4° from a, with a root mean square of 5.21.", "The resistivity times λ is 6.74 × 10⁻¹⁶ Ω m² along b, 13.1 at 5° from the normal to the ab plane and 15.4 at 5° from a, with a harmonic mean of 10.4.", "The mean plasma frequency is 4.28 eV for the majority spin and 2.96 eV for the minority spin, which add in squares. In these sums the two spins have 0.15 and 0.48 states per eV and atom, with root-mean-square velocities of 7.93 and 3.01 × 10⁵ m/s. With one relaxation time, the current's spin polarisation is 36%, in favour of the majority spin.", "The remaining notes are on the crystal's structure and ground state.", "The magnetic order is undecided, since the lowest states are too close to rank with confidence."]}, "run_times": {"this_property": ["r²SCAN single point with band energies, 9 runs (9 atoms, 960 k-points, spin-polarised): from 49 s to 88 s (both of those: bands at 320 k-points) on 16 vCPUs (Intel Xeon), summing to 9.2 min.", "BoltzTraP2, band interpolation and Boltzmann transport, 3 runs (9 atoms): from 22 s (22 bands, 481 irreducible k-points) to 28 s (24 bands, 1,352 irreducible k-points) on 4 vCPUs (AMD EPYC), summing to 74 s.", "Together these used 2.5 vCPU-hours."]}}